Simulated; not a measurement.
{"property": "core-level binding energies and their shifts (XPS)", "surface": "TiN(111), with a full layer of O in the places of the next N, and H on one O in three", "species": "benzaldehyde (benzaldehyde), adsorbed whole. Its O is bonded to 1 Ti of the surface; 1 of its C is bonded to 1 Ti of the surface. Within the slab 3 Ti–N bonds opened.", "structure_from": "r²SCAN+rVV10 in our DFT code relaxed it, after a search with a learned potential. It's the lowest structure found in which the adsorbate stays whole, and its reactions, which may lead lower, weren't searched for. In that functional it lies at -1.07 eV from the clean slab and the free adsorbate.", "series": ["Core levels after adsorption of aldehydes and ketones on TiN(111), with a full layer of O in the places of the next N, and H on one O in three, changing the groups on the carbonyl", "Core levels after adsorption of substituted benzenes on TiN(111), with a full layer of O in the places of the next N, and H on one O in three, changing the substituent", "Core levels after adsorption of benzaldehyde on the metals, nitrides and oxides that meet in selective deposition, changing the surface", "Core levels after adsorption of benzaldehyde on TiN(111), changing how the surface is ended"], "slab": "The slab was cut from the bulk crystal, with 7 atomic layers, of which 4 are Ti. The lowest 3 are held at the bulk's places. A held layer of O covers its back. Here its cell has 48 Ti, 36 N, 25 O, 10 H and 7 C in all, on 0.93 nm², which makes 1.08 of the added species per nm². The full, ordered layer is an idealised ending.", "definition": "A binding energy is the energy that takes one electron out of that atom's core shell, with the other electrons relaxed and the nuclei held, as in the main line of an X-ray photoelectron spectrum (XPS). It counts from the Fermi level. For a shift from a gas, the clean face's work function is added. A shift is this line less the other, so that a positive one is a higher binding energy. Its initial-state part is the change in the depth of the shell's Kohn–Sham level without a hole, and its final-state part is the rest, which is negative where the hole is better screened. Satellites, multiplets and vibrations are left out.", "method": "Plane-wave PAW DFT in VASP 6.6.1, in r²SCAN, RPBE and PBEsol, all on that one structure, with a cutoff of 450 eV, real-space projectors, Gaussian smearing of 0.15 eV, a shifted 3×3 mesh, and the Coulomb kernel cut off across the vacuum. The PAW files are Ti_sv, N_GW, O, H and C. Each energy is the difference of two self-consistent total energies, with and without the hole (ΔSCF). The hole is spherical and has no spin, and the rest of the core is frozen. The runs have no spin. The electron goes to the Fermi level. Our own classical correction, for a charge and its mirror image with the calculated dipole, takes out the repulsion of the hole's periodic images. Charges are Bader's, from critic2, and count the hole's own. They're only a rough guide to a shift, since a hole makes its atom's basin swell, and the border between two atoms of one element moves easily. So a species' gain of Bader electrons overstates what the hole draws from the slab, most of all where its atom is bonded to the surface. A bond here is a distance within about 0.4 Å of the sum of two covalent radii.", "scale": "The calculation gives only differences, so each functional is made to match one measured line of each element, which no shift depends on: O 1s at 539.9 eV in H2O gas (as given by Ozaki et al., 2016); C 1s at 290.84 eV in CH4 gas (as given by Wang and Chong, 2025); Ti 2p3/2 at 453.8 eV from the Fermi level in titanium (as given by the X-Ray Data Booklet); N 1s at 405.52 eV in NH3 gas (as given by Jana and Herbert, 2023).", "known_errors": "Our lab check was on faces of metals, clean and with atoms or small molecules. r²SCAN missed 19 measured shifts of the substrate's own top atoms by 0.07 eV on average, or 20% of their mean size (RPBE by 0.06 eV and PBEsol by 0.06 eV), and by 0.1 at most, and had the right sign in 15 of the 15 of 0.2 eV or more. It missed 34 binding energies by 0.20 eV on average, or 0.05% (RPBE by 0.26 eV and PBEsol by 0.27 eV), and by 0.7 at most. In a change of those from one species or surface to another it missed by 0.29 eV, or 23% of the changes' mean size. That met our own marks. It had no case like this one, with such a species on this sort of substrate, so these values' errors may be larger. The scale of Ti is set in a metallic crystal, and carries over to other materials less well. On such scales r²SCAN's binding energies of gases were off from measurements by -0.1 to +0.1 eV for Sn, -1.2 to -0.3 eV for Ti, -1.1 to -0.3 eV for Cr, +0.3 to +0.4 eV for Fe and +0.2 to +0.9 eV for Co (at most 0.3%), and no other element was tested. A distance between such a line and another element's has that error too, and shifts between like compounds should be surer. On the molecules by which we chose the PAW files, r²SCAN's shifts differed on average from those of all-electron PySCF, whose whole core relaxes, by 0.03 eV for O (2%; 8 molecules; 0.05 eV in the final-state part alone), 0.05 eV for C (1%; 10 molecules; 0.03 eV in the final-state part alone), 0.09 eV for Ti (3%; 3 molecules; 0.10 eV in the final-state part alone) and 0.04 eV for N (1%; 8 molecules; 0.02 eV in the final-state part alone). In tests on Al, Cu or Ru, a line moved by 0.02 eV on average and 0.07 at most with the holes twice as far apart, at the same coverage (6 holes, in PBEsol); by 0.01 eV on average and 0.02 at most with a finer k-mesh (6 holes, in PBEsol); by 0.04 eV on average and 0.14 at most with a cutoff of 600 eV and exact projectors (6 holes, in r²SCAN). At the top of a tall species the holes' distance moved one by 0.11 eV. No thicker slab of a metal was tested. No shift of a surface species from a free molecule was checked against measurements, and such a one also has the error of the face's vacuum level. The lines are for this coverage, and include the field of the species in the other cells. In three PBEsol tests outside metals, a quarter of the coverage moved a line by 0.14 to 0.37 eV, or 14 to 27% of the species' change to the vacuum level. A line also depends on its structure: bonds 0.02 Å shorter moved one molecule's Hf 4f by 0.22 eV.", "substrate": {"about": "Its own lines are of a hole in a supercell of 128 atoms of the bulk crystal, at the slab's calculated lattice. The scales' crystals have lattices of their own, so even a pure metal's line can differ a little from the one that sets its scale.", "binding_energy_eV": {"Ti 2p3/2": {"r²SCAN": 454.73, "RPBE": 454.75, "PBEsol": 454.76}, "N 1s": {"r²SCAN": 397.22, "RPBE": 397.22, "PBEsol": 397.43}}, "clean_face's_work_function_eV": {"r²SCAN": 3.48, "RPBE": 3.35, "PBEsol": 3.56}, "work_function_with_the_species_in_r²SCAN_eV": 4.29}, "lines": [{"line": "O 1s", "atom": "O1", "which_is": "O in benzaldehyde, bonded to C, and to Ti of the surface", "atoms_like_it_with_itself": 1, "bond_lengths_ang": {"C": [1.38], "surface Ti": [1.87]}, "height_over_the_clean_face's_outermost_heavy_atom_ang": 2.4, "binding_energy_eV": {"r²SCAN": 531.14, "RPBE": 531.07, "PBEsol": 531.18}, "shifts": [{"from": "free benzaldehyde's O bonded to C", "eV": {"r²SCAN": -2.78, "RPBE": -2.89, "PBEsol": -2.75}, "initial-state_part_in_r²SCAN_eV": -0.58, "final-state_part_in_r²SCAN_eV": -2.2}], "in_r²SCAN": {"bader_charge_without_and_with_the_hole_e": [-1.1, -0.69], "species'_gain_of_bader_electrons_with_the_hole": 0.56, "correction_for_the_hole's_images_already_included_eV": -0.1}}, {"line": "C 1s", "atom": "C2", "which_is": "C in benzaldehyde, bonded to H, O and C, and to Ti of the surface", "atoms_like_it_with_itself": 1, "bond_lengths_ang": {"H": [1.09], "O": [1.38], "C": [1.46], "surface Ti": [2.06]}, "height_over_the_clean_face's_outermost_heavy_atom_ang": 2.7, "binding_energy_eV": {"r²SCAN": 284.94, "RPBE": 284.85, "PBEsol": 284.93}, "shifts": [{"from": "free benzaldehyde's C bonded to H, O and C", "eV": {"r²SCAN": -4.61, "RPBE": -4.59, "PBEsol": -4.49}, "initial-state_part_in_r²SCAN_eV": -2.06, "final-state_part_in_r²SCAN_eV": -2.55}], "in_r²SCAN": {"bader_charge_without_and_with_the_hole_e": [0.27, -0.65], "species'_gain_of_bader_electrons_with_the_hole": 0.61, "correction_for_the_hole's_images_already_included_eV": -0.13}}, {"line": "C 1s", "atom": "C3", "which_is": "C in benzaldehyde, bonded to H and 2 C", "atoms_like_it_with_itself": 5, "bond_lengths_ang": {"H": [1.09], "C": [1.38, 1.4]}, "height_over_the_clean_face's_outermost_heavy_atom_ang": 3.2, "binding_energy_eV": {"r²SCAN": 284.44, "RPBE": 284.34, "PBEsol": 284.4}, "shifts": [{"from": "free benzaldehyde's C bonded to H and 2 C (the one at 290.63 eV in r²SCAN, 1.38 and 1.40 Å from its heavy neighbours)", "eV": {"r²SCAN": -2.72, "RPBE": -2.83, "PBEsol": -2.75}, "initial-state_part_in_r²SCAN_eV": -1.02, "final-state_part_in_r²SCAN_eV": -1.7}], "in_r²SCAN": {"bader_charge_without_and_with_the_hole_e": [-0.12, -1.25], "species'_gain_of_bader_electrons_with_the_hole": 0.67, "range_of_the_like_atoms'_initial-state_shifts_from_this_one_eV": [-0.13, 0.1], "correction_for_the_hole's_images_already_included_eV": -0.1}}, {"line": "C 1s", "atom": "C4", "which_is": "C in benzaldehyde, bonded to 3 C", "atoms_like_it_with_itself": 1, "bond_lengths_ang": {"C": [1.4, 1.4, 1.46]}, "height_over_the_clean_face's_outermost_heavy_atom_ang": 2.9, "binding_energy_eV": {"r²SCAN": 284.8, "RPBE": 284.7, "PBEsol": 284.79}, "shifts": [{"from": "free benzaldehyde's C bonded to 3 C", "eV": {"r²SCAN": -2.5, "RPBE": -2.62, "PBEsol": -2.54}, "initial-state_part_in_r²SCAN_eV": -0.81, "final-state_part_in_r²SCAN_eV": -1.69}], "in_r²SCAN": {"bader_charge_without_and_with_the_hole_e": [0.02, -1.24], "species'_gain_of_bader_electrons_with_the_hole": 0.66, "correction_for_the_hole's_images_already_included_eV": -0.09}}, {"line": "Ti 2p3/2", "atom": "Ti5", "which_is": "surface Ti bonded to 3 O, and to O and C of the species", "atoms_like_it_with_itself": 1, "bond_lengths_ang": {"O": [1.85, 1.88, 2.08], "species O": [1.87], "species C": [2.06]}, "height_over_the_clean_face's_outermost_heavy_atom_ang": 0.7, "binding_energy_eV": {"r²SCAN": 455.42, "RPBE": 455.34, "PBEsol": 455.3}, "shifts": [{"from": "the substrate's own line", "eV": {"r²SCAN": 0.69, "RPBE": 0.58, "PBEsol": 0.54}, "initial-state_part_in_r²SCAN_eV": 0.13, "final-state_part_in_r²SCAN_eV": 0.56}], "in_r²SCAN": {"bader_charge_without_and_with_the_hole_e": [2.04, 1.72], "correction_for_the_hole's_images_already_included_eV": -0.01}}], "agreement_of_the_functionals": {"shifts_whose_sign_they_agree_on": 5, "shifts_whose_sign_they_disagree_on": 0, "their_mean_span": "0.13 eV, or 5% of the shifts' mean size"}, "clean_face's_top_atoms'_binding_energies_in_r²SCAN_eV": ["O bonded to H and 3 Ti, 0.0 Å deep: 532.67", "Ti bonded to 3 O and 3 N, 1.1 Å deep: 455.04", "O bonded to 3 Ti, 0.1 Å deep: 530.14", "Ti bonded to 6 N, 3.6 Å deep: 454.60"], "structure": {"about": "In Å, with z along the outward normal. The atoms with lines are numbered, and the rest of the species and the slab's nearest atoms follow.", "cell_ang": [[10.347, 0.0, 0.0], [-5.174, 8.961, 0.0], [0.0, 0.0, 23.0]], "atoms": ["O1 0.00 0.00 0.00", "C2 1.05 0.87 0.24", "C3 3.47 1.12 0.74", "C4 2.36 0.29 0.51", "Ti5 0.45 0.59 -1.71", "C 4.75 0.59 0.83", "C 4.96 -0.78 0.71", "C 3.86 -1.62 0.52", "C 2.58 -1.09 0.41", "H 0.79 1.80 0.75", "H 3.33 2.19 0.83", "H 5.60 1.25 0.99", "H 5.96 -1.19 0.78", "H 4.01 -2.69 0.43", "H 1.73 -1.74 0.24", "O -0.51 2.03 -2.37", "O 2.17 0.44 -2.46", "O -0.51 -1.15 -2.28", "H 4.66 -1.04 -1.47", "H -0.76 -1.60 -1.46", "H 2.15 3.43 -1.45", "O 2.11 -2.54 -2.54", "O 4.71 -1.04 -2.45", "O -0.46 4.93 -2.55", "Ti 0.35 3.40 -3.58", "O 2.13 3.43 -2.41", "Ti 2.97 1.87 -3.59", "Ti -2.12 1.85 -3.58", "N 1.29 1.99 -4.76", "Ti 2.87 -1.03 -3.58", "N -1.35 0.44 -4.75", "N 1.27 -1.09 -4.77"]}, "run_times": ["the ground state of a slab in VASP, in PBEsol and then RPBE and then r²SCAN (126 atoms): 1,908 s on 16 vCPUs (AMD EPYC).", "a core hole of a slab in VASP, in PBEsol and then RPBE and then r²SCAN, 5 runs (126 atoms): 2,198 to 5,622 s each on 16 vCPUs (AMD EPYC, Intel Xeon)."]}